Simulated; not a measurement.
{"formula": "Zr2MnPd9", "space_group": "P4/mmm", "property": "magnetic ground state among collinear orders", "method": {"name": "r²SCAN", "program": "dft", "known_error": "On metals of V to Ni other than oxides and halides in our tests, it told rightly whether a magnet has a net moment or is an antiferromagnet in 82 of 96, made strong magnets' net moments 14% too large on average, and gave moments to 13 of 22 that have no magnetic order. Its competing phases and elements may have used any of our builds. Put on one zero, their energies agreed within 0.13 meV per atom in nine of ten, but about one magnetic run in fifty ended in another state."}, "notes": ["The moments are spins alone, and a site's is that within a sphere whose radius is about 0.4 of its atom's shortest bond.", "A label such as Pd1 counts that element's sites, in the structure's order.", "Moments that are too large can reverse the polarisation's sign, as they do in iron.", "In our tests r²SCAN made most magnetic metals' net moments too large, a few by over half. A weak moment can be several times too large, and even a large one may not be real."], "caution": "Some of these results are doubtful; see the notes after them.", "values": {"magnetic_order": "ferromagnetic", "kind_of_order_is_decided_in_this_method": true, "net_moment_μB_per_formula_unit": 4.39, "magnetisation_T": 0.27, "site_moments_μB": {"Mn": 4.26, "Pd1": 0.05, "Pd4": 0.04}, "spin_polarisation_at_fermi_level_percent": -11, "list_of_orders": [{"order": "parallel spins", "energy_meV_per_magnetic_atom": 0}, {"order": "spins opposed in none of the Mn–Mn pairs at 3.98 Å and all at 11.86 Å", "energy_meV_per_magnetic_atom": 12.6}, {"order": "spins opposed in 1/4 of the Mn–Mn pairs at 3.98 Å and none at 11.86 Å", "energy_meV_per_magnetic_atom": 37}, {"order": "spins opposed in half of the Mn–Mn pairs at 3.98 Å and none at 11.86 Å", "energy_meV_per_magnetic_atom": 45}, {"order": "spins opposed in all of the Mn–Mn pairs at 3.98 Å and none at 11.86 Å", "energy_meV_per_magnetic_atom": 65}]}, "structure": {"cell": {"a": 3.976, "c": 11.883}, "sites": [["Zr", "2g", 0, 0, 0.3268], ["Mn", "1a", 0, 0, 0], ["Pd", "1c", 0.5, 0.5, 0], ["Pd", "2e", 0, 0.5, 0.5], ["Pd", "2h", 0.5, 0.5, 0.3332], ["Pd", "4i", 0, 0.5, 0.1649]], "relaxed_in": "r²SCAN", "starting_structure": "a calculated one from the Alexandria database"}, "ground_state": {"method": "r²SCAN", "program": "dft", "energy_above_hull_meV_per_atom": 0}, "notes_on_the_results": {"notes": ["By their coarse meshes of k-points, the list's energies can be several meV off.", "The polarisation is averaged over about 0.1 eV, and is negative since it favours the minority spin.", "This is the lowest state found from seven collinear starts. The list's distances and energies, per Mn, are from rougher runs with fewer k-points, on the structure relaxed from parallel spins. With the two compared states relaxed and with the full k-points, the best other state lies 8.6 meV per Mn higher. The list leaves out further states, from +45 up."]}}